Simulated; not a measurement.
{"material": "amorphous SiO₂/largely crystalline HfO₂ with an oxide layer of 75% Nb and 25% Mg", "family": "dipole layers between amorphous silica and largely crystalline hafnia", "design": {"dopant": "Mg", "codopant": "Nb", "share": 75}, "added_cations_1e14_per_cm2": {"Mg": 1.81, "Nb": 5.44}, "method": "Learned potentials made this structure. NEP89 quenched the two films, and PET-MAD relaxed them, and then, with every mass set to 25 u, melted the middle of the stack at 5000 K, held it at 3200 K for 4.5 ps, cooled it to 1400 K in 9 ps and then to 100 K, and relaxed it. r²SCAN at 500 eV (PAW, Γ point, dipole correction) then relaxed it for up to 12 steps, towards 0.12 eV/Å. Atoms tagged 0 stayed where the potentials put them, and those tagged 2 moved as one body. The undoped stacks' and crystalline oxides' values were calculated beforehand in the DFT code, with the same PAW files. A threshold shift is the vacuum step of a blank, which is the same stack with a layer of HfO₂, less this stack's.", "check_against_measurements": "This method missed its check: for six elements, differences between mean shifts were 0.32 V off, where 0.25 was allowed and predicting no change gives 0.44. That supports a large change's direction, and not its size. The other quantities are unchecked. No measured shift was compared for Nb.", "limits": "There is no silicon channel, gate metal or fixed charge, and the layer was put at the interface by hand. The potentials have no explicit long-range electrostatics. PET-MAD's energies favour large dipoles more than r²SCAN's do, so it probably exaggerates differences between layers. The slab's free faces can set its gap. The melt's height is fixed by an assumed volume for each oxide, which the added thickness mostly repeats.", "note": "This is one small glass. Its step scatters from glass to glass by 0.6 to 1.2 V, depending on the layer, so only the mean of many is a prediction. A state's shares are as the DFT code divides it among the atoms, and another division would give other shares.", "zero_of_the_shifts": "The blank only adds HfO₂ to HfO₂, which should shift nothing, yet its vacuum step lies 0.26 ± 0.05 V from that of the stack with no layer, for an unknown cause. So the zero of these shifts is unsure by about that much, and those from the blank were mostly more negative than the measured ones. This layer's mean shift is negative from the blank and positive from the stack with no layer, so the calculation doesn't show which way it moves a threshold.", "threshold_shift_of_all_cells_V": {"mean": -0.23, "standard_error": 0.07, "cells": 128, "mean_from_the_stack_with_no_layer": 0.035}, "r2SCAN": {"vacuum_step_hafnia_less_silica_eV": -1.432, "slab_gap_eV": 2.898, "highest_filled_state_shares": {"O": 0.95, "Si": 0.02, "Hf": 0.01, "Nb": 0.01, "Mg": 0.01}, "lowest_empty_state_shares": {"O": 0.33, "Si": 0.02, "Hf": 0.02, "Nb": 0.64, "Mg": 0.0}, "threshold_shift_V": 0.378, "largest_force_left_eV_per_angstrom": 0.056, "dopants": {"Mg": {"effective_coordination_number": 4.38, "oxygen_bond_angstrom": 1.987, "share_of_its_oxygens_on_Si": 0.0, "share_of_its_oxygens_on_Hf": 0.56}, "Nb": {"effective_coordination_number": 4.48, "oxygen_bond_angstrom": 1.914, "share_of_its_oxygens_on_Si": 0.31, "share_of_its_oxygens_on_Hf": 0.52}}, "Si_O_Si_bridges": 42, "oxygens_on_one_Si": 12, "O_O_bonds": 0}, "structure_from_the_learned_potentials": {"cell_angstrom": [10.5, 10.5, 29.0], "elements": "O Si O O O Si Si Si Si O O Si O O Si O O Si O O O Si O O O O O Si Si Si O O O O O Si O Si O Si O O O Si Si O O O Si Si O O Si O Si O O O O O O Si O O Si O O O O O O Si Hf O O Hf O Hf O Hf O O Hf O Hf O O O O O Hf Hf Hf O O Hf O O O Hf O Hf O Hf O O O O Hf Hf Hf Hf O Hf O O O Hf O O O O O Hf O Hf O O O O Hf O O O O Hf O O O O O Hf O O Nb O O Nb O O O O Nb O O O O O O Mg O O O O Mg O Nb Nb Nb", "tags": "0001011010000111101011011110001101000101110000011001111010000110010101112222112111222211111122212211222211112211122221122121221111122111212222111111111111111111111111111", "positions_angstrom": [[9.705, 2.914, 5.091], [5.353, 4.503, 6.502], [2.316, 9.972, 5.616], [5.628, 3.992, 10.476], [0.91, 6.389, 7.432], [9.593, 5.182, 11.516], [5.043, 9.159, 11.327], [0.956, 6.766, 5.832], [9.783, 4.902, 14.533], [6.154, 0.969, 7.698], [7.594, 1.298, 5.529], [10.492, 2.656, 8.242], [0.578, 3.699, 7.146], [7.881, 8.773, 9.753], [4.48, 2.819, 10.653], [1.69, 7.367, 9.908], [2.093, 10.026, 9.946], [9.18, 1.547, 5.868], [5.261, 9.979, 9.921], [6.654, 5.392, 6.123], [2.976, 3.243, 11.082], [1.989, 8.701, 10.902], [1.204, 1.643, 8.619], [1.073, 9.132, 12.168], [9.65, 5.643, 13.05], [5.518, 10.046, 12.601], [8.626, 3.819, 11.53], [7.882, 5.614, 7.128], [3.874, 9.891, 6.152], [2.011, 6.292, 8.617], [0.168, 3.549, 14.741], [6.509, 6.317, 9.768], [5.508, 2.968, 5.985], [9.88, 3.812, 17.258], [10.183, 0.298, 5.518], [0.75, 9.684, 6.081], [4.953, 0.424, 5.45], [7.916, 7.167, 9.478], [9.308, 1.839, 7.466], [2.223, 4.66, 10.893], [10.001, 10.395, 9.693], [3.302, 5.65, 11.678], [0.666, 5.363, 5.009], [6.073, 1.426, 6.132], [3.725, 6.947, 6.315], [9.153, 5.271, 6.284], [5.13, 4.514, 8.123], [2.251, 4.865, 9.278], [9.109, 2.365, 10.923], [10.303, 4.247, 5.825], [4.221, 5.457, 5.857], [9.848, 3.05, 9.635], [0.929, 0.099, 9.008], [8.03, 1.15, 10.561], [6.279, 4.801, 9.221], [3.804, 10.355, 7.717], [10.165, 1.652, 11.949], [2.442, 7.147, 5.379], [4.506, 8.368, 6.078], [0.769, 9.697, 7.715], [0.193, 8.203, 5.616], [6.688, 4.126, 14.615], [5.978, 5.003, 13.329], [7.91, 7.113, 7.779], [4.909, 0.551, 8.666], [0.686, 4.803, 11.291], [7.689, 4.542, 8.349], [4.374, 1.899, 9.353], [3.37, 6.848, 7.911], [3.538, 8.547, 11.438], [9.03, 6.314, 10.409], [8.649, 10.052, 10.49], [0.858, 6.6, 23.552], [0.85, 2.598, 21.984], [0.858, 5.123, 22.168], [4.356, 1.346, 23.564], [8.032, 6.32, 17.993], [2.62, 10.464, 18.611], [2.608, 5.449, 23.984], [1.074, 2.463, 19.866], [6.161, 1.239, 19.76], [6.009, 9.008, 20.332], [6.106, 4.009, 22.458], [6.108, 0.198, 23.991], [0.855, 1.343, 23.564], [7.854, 10.376, 22.17], [0.744, 0.66, 19.151], [2.599, 3.862, 20.292], [2.627, 9.03, 20.349], [1.603, 3.218, 18.005], [6.131, 5.301, 17.756], [4.433, 2.589, 19.752], [7.857, 6.599, 23.555], [4.353, 7.847, 21.977], [0.856, 10.378, 22.163], [0.535, 2.171, 16.249], [2.605, 2.64, 23.939], [7.852, 2.599, 21.979], [5.912, 4.457, 15.96], [0.641, 7.524, 16.544], [6.109, 7.889, 23.932], [7.856, 1.348, 23.563], [4.357, 10.374, 22.176], [2.606, 4.008, 22.463], [1.06, 8.721, 18.317], [2.066, 8.489, 15.557], [9.63, 8.838, 16.643], [9.687, 3.668, 20.135], [6.106, 9.261, 22.46], [9.606, 9.264, 22.449], [9.708, 10.043, 18.422], [2.538, 5.023, 18.332], [9.686, 8.912, 20.251], [4.357, 6.594, 23.559], [2.6, 7.892, 23.93], [9.599, 2.644, 23.94], [7.852, 7.849, 21.97], [0.782, 7.491, 19.902], [9.462, 6.405, 20.098], [9.608, 5.454, 23.982], [4.356, 5.123, 22.169], [6.025, 3.68, 20.454], [9.607, 7.894, 23.92], [4.322, 7.774, 19.912], [4.353, 2.595, 21.979], [2.605, 9.26, 22.455], [2.741, 6.415, 16.881], [4.425, 4.239, 18.355], [4.164, 6.935, 14.075], [2.7, 6.496, 19.752], [7.757, 7.623, 19.78], [9.608, 0.2, 23.98], [6.107, 5.448, 23.983], [0.571, 6.057, 18.254], [8.213, 4.534, 14.814], [7.748, 2.529, 19.909], [2.602, 0.197, 23.983], [5.409, 6.972, 16.778], [7.856, 5.126, 22.167], [0.859, 7.848, 21.966], [6.103, 2.64, 23.934], [9.605, 4.011, 22.463], [8.772, 1.015, 19.415], [4.362, 1.073, 18.236], [3.975, 7.729, 15.856], [2.811, 1.357, 20.132], [5.934, 6.546, 19.519], [9.313, 4.959, 18.514], [10.315, 6.105, 15.472], [9.616, 1.003, 16.844], [6.538, 2.533, 14.228], [8.874, 0.142, 14.142], [4.862, 6.29, 12.544], [6.661, 0.216, 16.835], [0.957, 0.737, 14.421], [4.441, 9.423, 15.472], [3.793, 1.328, 14.319], [4.309, 9.044, 18.276], [7.566, 3.909, 18.433], [8.386, 10.244, 15.912], [5.046, 2.042, 11.931], [5.802, 7.721, 11.748], [8.969, 9.538, 11.937], [2.01, 0.779, 16.854], [2.614, 10.414, 15.203], [7.713, 9.16, 18.514], [10.307, 0.088, 13.05], [5.936, 10.307, 18.428], [5.345, 1.208, 13.542]]}, "structure_after_r2SCAN": {"cell_angstrom": [10.5, 10.5, 29.0], "elements": "O Si O O O Si Si Si Si O O Si O O Si O O Si O O O Si O O O O O Si Si Si O O O O O Si O Si O Si O O O Si Si O O O Si Si O O Si O Si O O O O O O Si O O Si O O O O O O Si Hf O O Hf O Hf O Hf O O Hf O Hf O O O O O Hf Hf Hf O O Hf O O O Hf O Hf O Hf O O O O Hf Hf Hf Hf O Hf O O O Hf O O O O O Hf O Hf O O O O Hf O O O O Hf O O O O O Hf O O Nb O O Nb O O O O Nb O O O O O O Mg O O O O Mg O Nb Nb Nb", "tags": "0001011010000111101011011110001101000101110000011001111010000110010101112222112111222211111122212211222211112211122221122121221111122111212222111111111111111111111111111", "positions_angstrom": [[9.705, 2.914, 5.091], [5.353, 4.503, 6.502], [2.316, 9.972, 5.616], [5.637, 3.983, 10.465], [0.91, 6.389, 7.432], [9.52, 5.252, 11.43], [4.924, 9.243, 11.354], [0.956, 6.766, 5.832], [9.525, 5.182, 14.43], [6.154, 0.969, 7.698], [7.594, 1.298, 5.529], [10.492, 2.656, 8.242], [0.578, 3.699, 7.146], [7.807, 8.837, 9.639], [4.491, 2.822, 10.685], [1.641, 7.376, 9.886], [2.038, 10.03, 9.972], [9.18, 1.547, 5.868], [5.213, 9.993, 9.931], [6.654, 5.392, 6.123], [2.98, 3.278, 11.092], [1.88, 8.697, 10.907], [1.204, 1.643, 8.619], [0.912, 9.141, 12.136], [9.486, 5.835, 12.92], [5.216, 10.138, 12.66], [8.526, 3.91, 11.425], [7.882, 5.614, 7.128], [3.874, 9.891, 6.152], [2.011, 6.292, 8.617], [-0.002, 3.905, 14.668], [6.482, 6.34, 9.749], [5.508, 2.968, 5.985], [9.51, 4.194, 17.132], [10.183, 0.298, 5.518], [0.75, 9.684, 6.081], [4.953, 0.424, 5.45], [7.865, 7.221, 9.442], [9.308, 1.839, 7.466], [2.157, 4.654, 10.892], [9.95, 10.428, 9.648], [3.166, 5.72, 11.655], [0.666, 5.363, 5.009], [6.073, 1.426, 6.132], [3.725, 6.947, 6.315], [9.153, 5.271, 6.284], [5.13, 4.514, 8.123], [2.202, 4.86, 9.277], [8.995, 2.442, 10.837], [10.303, 4.247, 5.825], [4.221, 5.457, 5.857], [9.851, 3.1, 9.613], [0.901, 0.105, 9.006], [7.935, 1.252, 10.352], [6.276, 4.808, 9.226], [3.804, 10.355, 7.717], [9.954, 1.696, 11.913], [2.442, 7.147, 5.379], [4.506, 8.368, 6.078], [0.769, 9.697, 7.715], [0.193, 8.203, 5.616], [6.428, 4.33, 14.543], [5.726, 5.177, 13.25], [7.91, 7.113, 7.779], [4.909, 0.551, 8.666], [0.612, 4.806, 11.293], [7.689, 4.542, 8.349], [4.375, 1.892, 9.378], [3.37, 6.848, 7.911], [3.44, 8.524, 11.455], [9.017, 6.389, 10.321], [8.53, 10.154, 10.34], [0.493, 7.076, 23.38], [0.484, 3.073, 21.812], [0.492, 5.599, 21.996], [3.99, 1.822, 23.392], [7.661, 6.765, 17.849], [2.279, 10.901, 18.479], [2.242, 5.925, 23.812], [0.701, 2.906, 19.701], [5.82, 1.707, 19.546], [5.63, 9.504, 20.133], [5.74, 4.485, 22.286], [5.742, 0.673, 23.818], [0.489, 1.818, 23.391], [7.488, 10.852, 21.997], [0.408, 1.11, 18.948], [2.207, 4.324, 20.115], [2.284, 9.49, 20.185], [1.266, 3.613, 17.833], [5.779, 5.731, 17.647], [4.07, 3.038, 19.587], [7.491, 7.074, 23.382], [3.987, 8.322, 21.804], [0.49, 10.854, 21.99], [0.207, 2.48, 16.105], [2.239, 3.115, 23.766], [7.486, 3.075, 21.806], [5.726, 4.867, 15.871], [0.312, 7.881, 16.403], [5.743, 8.364, 23.76], [7.49, 1.823, 23.39], [3.992, 10.85, 22.003], [2.24, 4.483, 22.29], [0.743, 9.135, 18.16], [1.736, 8.875, 15.404], [9.286, 9.152, 16.56], [9.336, 4.143, 19.98], [5.74, 9.736, 22.288], [9.24, 9.739, 22.276], [9.385, 10.47, 18.264], [2.172, 5.433, 18.156], [9.331, 9.365, 20.08], [3.991, 7.069, 23.387], [2.234, 8.367, 23.757], [9.233, 3.119, 23.768], [7.486, 8.324, 21.797], [0.435, 7.925, 19.746], [9.107, 6.868, 19.929], [9.242, 5.93, 23.81], [3.99, 5.598, 21.997], [5.655, 4.141, 20.277], [9.241, 8.37, 23.747], [3.965, 8.221, 19.747], [3.987, 3.071, 21.807], [2.239, 9.736, 22.282], [2.371, 6.792, 16.678], [4.058, 4.671, 18.188], [3.929, 7.196, 14.028], [2.359, 6.953, 19.548], [7.415, 8.076, 19.604], [9.242, 0.675, 23.808], [5.741, 5.923, 23.81], [0.223, 6.472, 18.111], [7.985, 4.666, 14.62], [7.399, 2.968, 19.752], [2.236, 0.673, 23.811], [5.012, 7.394, 16.694], [7.49, 5.602, 21.994], [0.493, 8.324, 21.793], [5.738, 3.116, 23.761], [9.239, 4.487, 22.291], [8.471, 1.492, 19.258], [3.996, 1.516, 18.085], [3.631, 8.139, 15.7], [2.439, 1.82, 19.985], [5.587, 7.012, 19.404], [8.96, 5.382, 18.348], [9.942, 6.451, 15.354], [9.233, 1.336, 16.652], [6.152, 2.726, 14.333], [8.608, 0.128, 14.056], [4.647, 6.503, 12.51], [6.212, 0.57, 16.603], [0.574, 1.045, 14.335], [4.132, 9.822, 15.183], [3.398, 1.679, 14.11], [3.946, 9.475, 18.077], [7.218, 4.354, 18.297], [7.989, 10.495, 15.819], [5.064, 2.063, 11.971], [5.74, 7.835, 11.721], [8.744, 9.683, 11.823], [1.699, 1.145, 16.688], [2.262, 10.786, 15.028], [7.359, 9.644, 18.342], [10.055, 0.115, 13.001], [5.562, 10.738, 18.253], [5.034, 1.294, 13.669]]}, "run_times": ["melt and quench of 2 cells with the learned potential PET-MAD, 64 runs (169 atoms): 3,470 to 7,090 s each on 4 vCPUs (AMD EPYC, Intel Xeon).", "r²SCAN relaxation, 128 runs (169 atoms): 114 to 1,054 s each on 16 vCPUs (AMD EPYC, Intel Xeon).", "HSE06 single point, 4 runs (169 atoms): 475 to 845 s each on 16 vCPUs (AMD EPYC, Intel Xeon)."]}